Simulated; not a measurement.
{"formula": "Sr2YHfAs4", "space_group": "P2/m", "property": "optical response and colour of a metal", "method": {"name": "r²SCAN+rVV10", "program": "dft", "known_error": "In our tests on 21 metals, its reflectance near 633 nm missed the measured one by 4 percentage points in the median, but by 19 to 28 in copper, TiN and AuAl₂, and in an earlier test by 38 in VN."}, "notes": ["The spectrum is that of independent particles, without local fields or spin–orbit coupling. The free electrons' damping isn't calculated, but taken as 0.1 eV. The transitions between bands are smeared by 0.1 eV, and their lifetimes, which would smooth peaks and dips, are left out.", "A reflectance is a flat surface's at normal incidence, and the colour is that of its mirror reflection in daylight. They and ε are means over polarisations. The film is free-standing and has that mean ε, and the sunlight is AM1.5G. The sphere is far smaller than the wavelength, and a value for a range is a mean over photon energy.", "The lowest plasmon is taken as the first energy at which ε₁ rises through zero with an ε₂ under 2, or under 5 if that zero is sharp. The strongest peak of energy loss can lie far higher. Over 8 eV ε₁ often grazes zero, so the plasmon can be many eV wide, and another zero could have counted. Its energy hasn't been tested against measurement."], "values": {"unscreened_plasma_energy_of_free_electrons_eV": 2.78, "least_unscreened_plasma_energy_over_polarisations_eV": 2.19, "polarisation_of_plasmon_and_onset": "in the direction in which the crystal conducts best", "lowest_plasmon_eV": 15.35, "interband_onset_eV": null, "reflectance_percent": {"450 nm": 31, "550 nm": 35, "633 nm": 34, "650 nm": 35}, "permittivity_at_633_nm": {"ε1": 4.3, "ε2": 8.9}, "interband_ε2": {"0.5 eV": 14, "0.75 eV": 16, "1 eV": 7.9, "1.25 eV": 12, "1.5 eV": 11, "2 eV": 8.8, "3 eV": 5.4, "5 eV": 8.5}, "colour_CIELAB": {"L*": 65, "a*": -3, "b*": 5, "C*": 6}, "sunlight_absorbed_by_an_opaque_piece_percent": 62, "daylight_through_a_10_nm_film_percent": 44, "width_of_hyperbolic_range_eV": 0.0, "absorption_of_a_small_sphere_in_water_um2_per_um3": {"400 to 700 nm": 19, "700 to 1350 nm": 8.7}, "mean_interband_ε2_from_800_to_2500_nm": 12}, "structure": {"cell": {"a": 7.135, "b": 4.098, "c": 7.458, "beta": 108.34}, "sites": [["Sr", "1a", 0, 0, 0], ["Sr", "1e", 0.5, 0.5, 0], ["Y", "1f", 0, 0.5, 0.5], ["Hf", "1g", 0.5, 0, 0.5], ["As", "2m", 0.2535, 0, 0.7186], ["As", "2n", 0.2748, 0.5, 0.287]], "relaxed_in": "r²SCAN+rVV10", "starting_structure": "a calculated one from the Alexandria database"}, "ground_state": {"method": "r²SCAN+rVV10", "program": "dft", "energy_above_hull_meV_per_atom": 62, "magnetic_order": "none"}, "notes_on_the_results": {"notes": ["The free electrons' plasma energy is 2.78 eV (3.1 along a, 3.0 along b and 2.2 perpendicular to the ab plane). The plasmon is given for light polarised in the direction in which the crystal conducts best. That polarisation's ε₁ first rises through zero at 1.02 eV, but with an ε₂ of 8.4 that is too damped to count as a plasmon. The lowest zero that is sharp, or has little loss, is the plasmon at 15.35 eV.", "Up to 8 eV, the mean ε₂ of the transitions between bands has local peaks of 19 at 0.6 eV, 12 at 1.3 eV and 9.1 at 5.5 eV. For light polarised in the direction in which the crystal conducts best, the ε₂ of the transitions between bands is already over 1 at 0.3 eV, the lowest energy that is looked at, so no onset is given. A clear window, in which it stays under 1 just above the plasmon, is looked for only where the plasmon lies under 5 eV.", "At 633 nm, depending on the polarisation, the reflectance runs from 30 to 37%, a contrast of 6 points by the unrounded values.", "Between 0.5 and 5 eV, a small sphere of it in water absorbs with its most prominent peak at 2.84 eV, where its cross-section for each volume is 26 μm² per μm³ and ε is 1.1 + 6.0i for the polarisation that absorbs most. By 5 eV that cross-section has risen further, to 39. The sphere's plasmon needs ε₁ near −3.5 and a small ε₂.", "From 5.58 eV to 6.53 eV, ε₁ is negative for one polarisation and positive for another, and that is the widest of several such stretches. But to count as hyperbolic it has to be larger in size than ε₂ in both, and no such range is 0.05 eV wide. Within that stretch it comes nearest at 5.80 eV, where ε is −1.3 + 7.6i along b and 1.6 + 7.6i nearly perpendicular to the ab plane."]}, "run_times": {"this_property": ["r²SCAN+rVV10 single point with independent-particle optics (8 atoms, 288 k-points, 144-point k-mesh for the optics, 137 bands, k·p interpolation between the k-points): 40 s on 16 vCPUs (AMD EPYC)."]}}